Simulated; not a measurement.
{"title": "On α-AlF₃(11-20), SiCl₂(CH₃)₂ hands one Cl to one Al atom, and leaves with one of the surface's halogen atoms", "sort": "barrier of a ligand exchange", "process": "A model of a step in thermal atomic layer etching. Materials and reagents are varied systematically, so this pair needn't be a known or workable etch.", "equation": "F* + SiCl₂(CH₃)₂ → Cl* + SiFCl(CH₃)₂", "notation": "A star marks what is bound to the surface. Each gas is the one written molecule, though some would condense or form dimers, as those of Al and Ga do strongly.", "surface": "α-AlF₃(11-20). The reacting atom is one of the top Al atoms, chosen for its low coordination. It starts with 5 F as neighbours, of which 1 F is terminal. Only paths that hand the ligand to that atom were searched.", "series": [{"series": "On fluorides and fluorinated surfaces, SiCl₂(CH₃)₂ hands one Cl to a metal atom, and leaves with one of the surface's halogen atoms", "what_changes": "the surface", "here": "α-AlF₃(11-20)"}, {"series": "On surfaces of AlF₃, SiCl₂(CH₃)₂ hands one Cl to a metal atom, and leaves with one of the surface's halogen atoms", "what_changes": "the face or the site", "here": "α-AlF₃(11-20)"}, {"series": "On α-AlF₃(11-20), a reagent hands one Cl to one Al atom, and leaves with one of the surface's halogen atoms", "what_changes": "the reagent", "here": "SiCl₂(CH₃)₂"}, {"series": "On α-AlF₃(11-20), a compound of Si hands one Cl to one Al atom, and leaves with one of the surface's halogen atoms", "what_changes": "the ligands that stay", "here": "SiCl₂(CH₃)₂"}], "method": {"slab": "The slab was cut from the crystal, at r²SCAN+rVV10's lattice, as a stoichiometric and nonpolar one whose ending the learned potential PET-MAD chose. Both its sides were relaxed in r²SCAN+rVV10 before its lowest atoms were held. For this record DFT relaxed all but the 20 held atoms of the slab's 128 (Al₃₂F₉₆), in a periodic cell of 11.85 by 12.49 Å at 69° (1.39 nm²) that is 27.5 Å high.", "dft": "Plane-wave PAW DFT, with a cutoff of 570 eV (around which the plane waves fade out), the Γ point alone, Gaussian smearing of 0.02 eV and a dipole correction. Each gas is one molecule in a box, at the same cutoff. Structures were converged on r²SCAN+rVV10's own forces, to 0.03 eV/Å unless a doubt says otherwise, by our optimiser, in which a learned potential only chooses the next point. Each energy is then a single point with a search for lower electronic states, magnetic ones included. The values in HSE06-D3(BJ), rev-vdW-DF2, RPBE and ωB97M-V are such single points on r²SCAN+rVV10's structures, and not those methods' own minima or saddles. RPBE has no dispersion term, so can put a state that dispersion binds, as it does a large adsorbed molecule, far too high.", "search": "Paths were searched with the potential PET-MAD (PET-MAD-S 1.6, learned from r²SCAN without spin), with D3(BJ) added. From 30 choices of reacting atoms it relaxed 278 poses with the bonds half made, tried to climb from 48 of them to saddles, and drove the bonds from 20 other starts, and found 24 paths, repeats included. The choices were of these sorts: Si goes to a terminal F of the same Al atom; Si goes to a terminal F that isn't bonded to that Al atom; Si goes to a bridging F of the same Al atom; Si goes to a bridging F that isn't bonded to that Al atom. 3 of the lowest paths were then tried in DFT. The record gives one that runs downhill from the gas if there is one, and otherwise the lowest, preferring those without side reactions. Each saddle has a negative curvature in DFT, and was followed down on both sides. A lower path, or another reaction altogether, may exist. Any barrier between the gas and the path's start wasn't searched for in DFT. Where a path's products lie above its saddle, it was ranked mostly by their energy in the potential. The potential also searched for deeper bound states, from about 30 starts in which the ligand had already passed.", "zero_point_terms": "They are harmonic, from the vibrations of 17 atoms at and around the reacting bonds, with all the others held.", "warnings": "The optimiser's points go through the program's interface for dynamics, which can warn of a trajectory's energy whenever the search jumps to an unrelated structure. A real change of electronic state at a given structure shows against its single point, and is then listed as a doubt."}, "known_errors": ["This sort missed our check against the temperatures at which chlorosilanes begin to exchange Cl for F on fluoride powders, which tests only an order. Over 14 cases, the path's highest point over the free reagent in r²SCAN+rVV10 put 16 of 22 like pairs (73%) in the measured order, where the mark was 75% and chance gives 50%. No other reagent or sort of surface was tested. Si(CH₃)₄, which doesn't react, lay above SiCl₄ on 5 of the 5 fluorides that have both values, where the mark was 5 of 6. No single step's measured barrier was found.", "A search with twice the effort and another seed led DFT to a highest saddle or a product over 0.1 eV lower in 8 of 28 repeated cases (by up to 1.19 eV), and to another sort of outcome in 3. On bare oxides alone, it found a lower one in 4 of 7. A finer k-mesh changed 14 cases' energies by 0.003 eV on average (0.4% of their mean size), and by at most 0.01.", "Molecules and crystals passed our check of the changes between like cases, against measured or tabulated enthalpies, which include the vibrations that these energies lack. r²SCAN+rVV10's mean errors, with their shares of the enthalpies' mean size, were 0.17 eV (5%) for 19 sublimations of halides, 0.10 eV (9%) for 13 gaseous dimers and adducts, 0.31 eV (33%) for 9 gas reactions that each exchange two to four F for Cl (half of it from InF₃ alone) and 0.33 eV (35%) for 4 reactions that form gaseous acetylacetonates. In the first two groups its values mostly lie above the enthalpies. On r²SCAN+rVV10's structures the four shares were 4, 8, 50 and 52% in HSE06-D3(BJ); 11, 10, 39 and 46% in rev-vdW-DF2; 43, 42, 41 and 53% in RPBE; 4, 5, 35 and 24% in ωB97M-V.", "Energies are electronic ones, extrapolated to no smearing, with no zero-point, thermal or entropy terms and no spin–orbit coupling. They hold for this slab and coverage, and the slab's size wasn't varied for this case."], "reacting_bonds": {"site_and_mechanism": "Si goes to a terminal F of the same Al atom", "bonds_to_form": ["Cl131–Al32", "Si129–F117"], "bonds_to_break": ["Si129–Cl131"], "bonds_free_to_break_or_stay": ["F117–Al32"]}, "outcome": "One saddle was found on the path. This path's largest rise is from the path's start to the products apart. Off this path, a larger rise is the leaving molecule's desorption (with any later settling of the surface), after the exchange, from the most strongly bound state that a separate search found.", "values": [{"quantity": "barrier", "definition": "The energy of the saddle less that of the path's start.", "eV": {"r²SCAN+rVV10": 0.53, "HSE06-D3(BJ)": 0.54, "rev-vdW-DF2": 0.53, "RPBE": 0.66, "ωB97M-V": 0.54}, "agreement": "The slab's 4 methods with dispersion span 0.01 eV, or 2% of r²SCAN+rVV10's value.", "zero_point_term_to_add_eV": {"r²SCAN+rVV10": 0.0}}, {"quantity": "saddle's energy from the gas", "definition": "The energy of the saddle less that of the reactants apart. It's negative where the saddle lies below the gas's level.", "eV": {"r²SCAN+rVV10": -0.65, "HSE06-D3(BJ)": -0.55, "rev-vdW-DF2": -0.41, "RPBE": 0.71, "ωB97M-V": -0.61}, "agreement": "The slab's 4 methods with dispersion agree on the sign, and span 0.24 eV, or 37% of r²SCAN+rVV10's value. RPBE, without dispersion, has the opposite sign to r²SCAN+rVV10.", "zero_point_term_to_add_eV": {"r²SCAN+rVV10": 0.04}}, {"quantity": "reverse barrier", "definition": "The energy of the saddle less that of the path's end.", "eV": {"r²SCAN+rVV10": 0.47, "HSE06-D3(BJ)": 0.51, "rev-vdW-DF2": 0.43, "RPBE": 0.53, "ωB97M-V": 0.52}, "agreement": "The slab's 4 methods with dispersion span 0.09 eV, or 19% of r²SCAN+rVV10's value.", "zero_point_term_to_add_eV": {"r²SCAN+rVV10": 0.0}}, {"quantity": "largest rise", "definition": "Each method's own largest rise from one state to a later one, between the reactants and the products, among the path's states that it calculated. In r²SCAN+rVV10 it's from the path's start to the products apart.", "eV": {"r²SCAN+rVV10": 0.98, "HSE06-D3(BJ)": 0.9, "rev-vdW-DF2": 0.8, "RPBE": 0.71, "ωB97M-V": 0.94}, "agreement": "The slab's 4 methods with dispersion span 0.18 eV, or 18% of r²SCAN+rVV10's value.", "zero_point_term_to_add_eV": {"r²SCAN+rVV10": -0.04}}, {"quantity": "adsorption energy", "definition": "The energy of the path's start less that of the reactants apart. It's negative where the gas binds, before it reacts. Only places near the reacting sites were searched.", "eV": {"r²SCAN+rVV10": -1.18, "HSE06-D3(BJ)": -1.09, "rev-vdW-DF2": -0.94, "RPBE": 0.06, "ωB97M-V": -1.15}, "agreement": "The slab's 4 methods with dispersion agree on the sign, and span 0.24 eV, or 20% of r²SCAN+rVV10's value. RPBE, without dispersion, has the opposite sign to r²SCAN+rVV10.", "zero_point_term_to_add_eV": {"r²SCAN+rVV10": 0.03}}, {"quantity": "reaction energy", "definition": "The energy of the products apart less that of the reactants apart. It's negative where the step releases energy. The surface after was relaxed from this path's end, and may not be in its lowest form.", "eV": {"r²SCAN+rVV10": -0.2, "HSE06-D3(BJ)": -0.19, "rev-vdW-DF2": -0.15, "RPBE": -0.03, "ωB97M-V": -0.21}, "agreement": "The slab's 4 methods with dispersion agree on the sign, and span 0.06 eV, or 30% of r²SCAN+rVV10's value.", "zero_point_term_to_add_eV": {"r²SCAN+rVV10": 0.0}}, {"quantity": "reaction energy before anything leaves", "definition": "The energy of the path's end less that of the reactants apart.", "eV": {"r²SCAN+rVV10": -1.13, "HSE06-D3(BJ)": -1.06, "rev-vdW-DF2": -0.84, "RPBE": 0.19, "ωB97M-V": -1.12}, "agreement": "The slab's 4 methods with dispersion agree on the sign, and span 0.29 eV, or 26% of r²SCAN+rVV10's value. RPBE, without dispersion, has the opposite sign to r²SCAN+rVV10.", "zero_point_term_to_add_eV": {"r²SCAN+rVV10": 0.04}}, {"quantity": "desorption energy of what leaves", "definition": "The energy of the products apart less that of the path's end. It includes the surface's relaxation afterwards, and no barrier to it was searched for.", "eV": {"r²SCAN+rVV10": 0.93, "HSE06-D3(BJ)": 0.87, "rev-vdW-DF2": 0.69, "RPBE": -0.22, "ωB97M-V": 0.91}, "agreement": "The slab's 4 methods with dispersion agree on the sign, and span 0.24 eV, or 26% of r²SCAN+rVV10's value. RPBE, without dispersion, has the opposite sign to r²SCAN+rVV10.", "zero_point_term_to_add_eV": {"r²SCAN+rVV10": -0.04}}, {"quantity": "energy of the deepest bound state that a separate search found", "definition": "From the reactants apart. The potential proposed it, and DFT relaxed it. The way into it wasn't calculated. In it the exchange is done, and the molecule that is to leave is still adsorbed. It has the bonds Al30–F117 1.89, Al32–Cl131 2.11, F117–Si129 1.70, Si129–Cl130 2.04, Si129–C132 1.83 and Si129–C136 1.83 Å.", "eV": {"r²SCAN+rVV10": -1.55, "HSE06-D3(BJ)": -1.46, "rev-vdW-DF2": -1.28, "RPBE": -0.39, "ωB97M-V": -1.54}, "agreement": "The slab's 4 methods with dispersion agree on the sign, and span 0.27 eV, or 17% of r²SCAN+rVV10's value. RPBE, without dispersion, has the same sign as r²SCAN+rVV10."}, {"quantity": "rise from that state", "definition": "The energy of the leaving gas and the surface after the step, less that state's. It is the leaving molecule's desorption (with any later settling of the surface), after the exchange, from the most strongly bound state that a separate search found. It matters only if the molecule reaches that state. The other values count from the path's own states.", "eV": {"r²SCAN+rVV10": 1.35, "HSE06-D3(BJ)": 1.27, "rev-vdW-DF2": 1.14, "RPBE": 0.36, "ωB97M-V": 1.33}, "agreement": "The slab's 4 methods with dispersion span 0.21 eV, or 16% of r²SCAN+rVV10's value."}], "rate_constants": {"about": "log₁₀ of rates in s⁻¹ over one saddle at one site, by harmonic transition-state theory. Each takes its method's energies, and r²SCAN+rVV10's quantum vibrations of the atoms that the zero-point terms cover, with those under 50 cm⁻¹ raised to that. The spread is that of the methods with dispersion. It isn't the whole error, since tunnelling, other paths, anharmonic motion and the other atoms' entropy are left out. None is given where a barrier is too low for the theory, or from a molecule that the method binds by under 3kT. They haven't been checked against measurements, and aren't rates of growth or etching.", "tables": [{"of": "From the gas over the saddle. It's for a free site and an ideal gas at 1 Torr, and holds while adsorbed molecules mostly desorb again. None is given where they would mostly fill the site. The products lie above this saddle, so the whole step can be far slower.", "rates": [{"celsius": 150, "log10_per_second": {"r²SCAN+rVV10": null, "HSE06-D3(BJ)": null, "rev-vdW-DF2": 3.2, "RPBE": -10.2, "ωB97M-V": null}}, {"celsius": 250, "log10_per_second": {"r²SCAN+rVV10": null, "HSE06-D3(BJ)": 3.7, "rev-vdW-DF2": 2.4, "RPBE": -8.4, "ωB97M-V": 4.3}}, {"celsius": 350, "log10_per_second": {"r²SCAN+rVV10": 3.8, "HSE06-D3(BJ)": 3.0, "rev-vdW-DF2": 1.9, "RPBE": -7.2, "ωB97M-V": 3.5}, "spread_in_decades": 1.9}]}, {"of": "From the path's start over the saddle. The molecule can desorb instead, so this doesn't rank gases by how readily they react. The products lie above this saddle, so the whole step can be far slower.", "rates": [{"celsius": 150, "log10_per_second": {"r²SCAN+rVV10": 5.7, "HSE06-D3(BJ)": 5.5, "rev-vdW-DF2": 5.6, "RPBE": null, "ωB97M-V": 5.4}, "spread_in_decades": 0.3}, {"celsius": 250, "log10_per_second": {"r²SCAN+rVV10": 6.9, "HSE06-D3(BJ)": 6.7, "rev-vdW-DF2": 6.8, "RPBE": null, "ωB97M-V": 6.7}, "spread_in_decades": 0.2}, {"celsius": 350, "log10_per_second": {"r²SCAN+rVV10": 7.7, "HSE06-D3(BJ)": 7.6, "rev-vdW-DF2": 7.6, "RPBE": null, "ωB97M-V": 7.5}, "spread_in_decades": 0.2}]}, {"of": "Backwards from the path's end over the saddle. The molecule can desorb instead, so this doesn't rank gases by how readily they react.", "rates": [{"celsius": 150, "log10_per_second": {"r²SCAN+rVV10": 6.5, "HSE06-D3(BJ)": 6.1, "rev-vdW-DF2": 7.1, "RPBE": null, "ωB97M-V": 6.0}, "spread_in_decades": 1.1}, {"celsius": 250, "log10_per_second": {"r²SCAN+rVV10": 7.6, "HSE06-D3(BJ)": 7.2, "rev-vdW-DF2": 8.0, "RPBE": null, "ωB97M-V": 7.2}, "spread_in_decades": 0.8}, {"celsius": 350, "log10_per_second": {"r²SCAN+rVV10": 8.3, "HSE06-D3(BJ)": 8.0, "rev-vdW-DF2": 8.7, "RPBE": null, "ωB97M-V": 8.0}, "spread_in_decades": 0.7}]}]}, "states": {"about": "All of these are r²SCAN+rVV10's, unless a key names another method. An atom's number is its place in the cell, and a bonded neighbour is any atom within about 1.3 times the sum of the covalent radii, which at a saddle can be a mere contact. Energies count from the surface before the step, with any arriving gas far away. An imaginary wavenumber is from DFT's curvature along a direction that the optimiser's model gave, so its size is a lower limit. A slab's gap and edges are those of the whole thin slab at its k-points, surface states and underside included, so they aren't the material's own. Where a molecule has no bound empty level, its LUMO is a state of its box. The dipole is the whole cell's, and is positive where its positive end is on top.", "in_order": [{"state": "the surface before the step", "is": "a minimum", "lengths_Å": {"F117–Al32": 1.64}, "bonded_neighbours_Å": {"Al32": "F117 1.64, F90 1.76, F87 1.79, F86 1.81, F102 1.83", "F117": "Al32 1.64"}, "bader_charges_e": {"Al32": 2.65, "F117": -0.86}, "gap_eV": {"r²SCAN+rVV10": 7.12, "HSE06-D3(BJ)": 8.54}, "band_edges_from_the_vacuum_eV": {"r²SCAN+rVV10": {"highest_filled": -10.54, "lowest_empty": -3.43}, "HSE06-D3(BJ)": {"highest_filled": -11.74, "lowest_empty": -3.2}}, "dipole_e_Å": 0.0}, {"state": "the arriving gas", "is": "a molecule of SiC₂H₆Cl₂", "lengths_Å": {"Si129–Cl131": 2.06}, "bonded_neighbours_Å": {"Si129": "C132 1.85, C136 1.85, Cl130 2.06, Cl131 2.06", "Cl131": "Si129 2.06"}, "bader_charges_e": {"Si129": 2.97, "Cl131": -0.79}, "homo_lumo_gap_eV": {"r²SCAN+rVV10": 7.34, "HSE06-D3(BJ)": 7.61}}, {"state": "the path's start", "is": "a minimum", "energy_eV": -1.18, "lengths_Å": {"Cl131–Al32": 2.49, "Si129–F117": 3.14, "Si129–Cl131": 2.11, "F117–Al32": 1.68}, "bonded_neighbours_Å": {"Al32": "F117 1.68, F90 1.79, F86 1.80, F102 1.82, F87 1.84, Cl131 2.49", "F117": "Al32 1.68", "Si129": "C136 1.83, C132 1.83, Cl130 2.11, Cl131 2.11", "Cl131": "Si129 2.11, Al32 2.49"}, "bader_charges_e": {"Al32": 2.64, "F117": -0.88, "Si129": 2.94, "Cl131": -0.77, "sum over the atoms from the gas": 0.1}, "gap_eV": {"r²SCAN+rVV10": 6.59, "HSE06-D3(BJ)": 7.5}, "dipole_e_Å": 1.35, "other_bonds_since_the_reactants": "Al24–Cl130 formed"}, {"state": "the saddle", "is": "a saddle", "energy_eV": -0.65, "lengths_Å": {"Cl131–Al32": 2.22, "Si129–F117": 1.81, "Si129–Cl131": 2.56, "F117–Al32": 1.85}, "angles_deg": {"Si129–Cl131–Al32": 83, "F117–Al32–Cl131": 81, "Cl131–Si129–F117": 73, "Al32–F117–Si129": 121}, "imaginary_wavenumber_per_cm": 103, "bonded_neighbours_Å": {"Al32": "F87 1.80, F86 1.81, F102 1.81, F90 1.82, F117 1.85, Cl131 2.22", "F117": "Si129 1.81, Al32 1.85", "Si129": "F117 1.81, C132 1.85, C136 1.86, Cl130 2.13, Cl131 2.56", "Cl131": "Al32 2.22, Si129 2.56"}, "bader_charges_e": {"Al32": 2.63, "F117": -0.91, "Si129": 2.93, "Cl131": -0.74}, "gap_eV": {"r²SCAN+rVV10": 5.81, "HSE06-D3(BJ)": 6.65}, "dipole_e_Å": 1.0, "other_bonds_since_the_reactants": "Al24–Cl130 formed"}, {"state": "the path's end", "is": "a minimum", "energy_eV": -1.13, "lengths_Å": {"Cl131–Al32": 2.17, "Si129–F117": 1.68, "Si129–Cl131": 3.7, "F117–Al32": 1.96}, "bonded_neighbours_Å": {"Al32": "F87 1.78, F86 1.81, F102 1.82, F90 1.87, F117 1.96, Cl131 2.17", "F117": "Si129 1.68, Al32 1.96", "Si129": "F117 1.68, C132 1.82, C136 1.83, Cl130 2.09", "Cl131": "Al32 2.17"}, "bader_charges_e": {"Al32": 2.63, "F117": -0.91, "Si129": 3.03, "Cl131": -0.8}, "gap_eV": {"r²SCAN+rVV10": 5.62, "HSE06-D3(BJ)": 6.54}, "dipole_e_Å": 1.17, "other_bonds_since_the_reactants": "Al24–Cl130 formed"}, {"state": "the surface after the step", "is": "a minimum", "lengths_Å": {"Cl131–Al32": 2.1}, "bonded_neighbours_Å": {"Al32": "F90 1.76, F87 1.80, F86 1.81, F102 1.83, Cl131 2.10", "Cl131": "Al32 2.10"}, "bader_charges_e": {"Al32": 2.61, "Cl131": -0.8}, "gap_eV": {"r²SCAN+rVV10": 5.78, "HSE06-D3(BJ)": 6.7}, "band_edges_from_the_vacuum_eV": {"r²SCAN+rVV10": {"highest_filled": -9.14, "lowest_empty": -3.36}, "HSE06-D3(BJ)": {"highest_filled": -9.83, "lowest_empty": -3.13}}, "dipole_e_Å": 0.05}, {"state": "the leaving gas", "is": "a molecule of SiC₂H₆ClF", "lengths_Å": {"Si129–F117": 1.6}, "bonded_neighbours_Å": {"F117": "Si129 1.60", "Si129": "F117 1.60, C136 1.84, C132 1.84, Cl130 2.06"}, "bader_charges_e": {"F117": -0.87, "Si129": 3.08}, "homo_lumo_gap_eV": {"r²SCAN+rVV10": 7.41, "HSE06-D3(BJ)": 7.7}}]}, "structures": {"about": "Positions in Å of the reacting groups and the atoms that hold them, with the vacuum along +z. The minima and saddles are r²SCAN+rVV10's. The slab is periodic in its plane, so two bonded atoms may be printed a cell apart.", "the path's start": "Al24 3.88 2.77 14.46; Al32 2.25 5.91 14.46; F86 1.20 7.31 14.87; F87 0.79 5.22 13.57; F90 2.73 6.69 12.92; F102 3.06 4.34 14.02; F117 3.54 6.45 15.39; Si129 3.06 4.34 17.67; Cl130 4.76 3.91 16.49; Cl131 1.37 4.77 16.49; C132 3.50 5.86 18.60; H133 2.68 6.16 19.24; H134 4.38 5.68 19.22; H135 3.73 6.66 17.90; C136 2.62 2.82 18.59; H137 2.41 2.01 17.89; H138 3.45 2.52 19.24; H139 1.74 3.00 19.21", "the saddle": "Al24 3.88 2.77 14.48; Al32 2.10 5.80 14.52; F86 1.29 7.38 14.86; F87 0.73 5.24 13.52; F90 2.80 6.64 13.07; F102 3.06 4.34 14.03; F117 3.54 6.26 15.59; Si129 3.76 5.51 17.23; Cl130 4.94 3.92 16.44; Cl131 1.39 4.95 16.44; C132 4.80 6.95 17.72; H133 4.19 7.86 17.72; H134 5.19 6.81 18.73; H135 5.64 7.11 17.04; C136 3.12 4.76 18.81; H137 2.65 3.79 18.65; H138 3.98 4.65 19.47; H139 2.41 5.44 19.27", "the path's end": "Al24 3.89 2.76 14.49; Al32 1.94 5.73 14.59; F86 1.27 7.38 14.92; F87 0.77 5.37 13.31; F90 2.88 6.63 13.25; F102 3.06 4.35 14.18; F117 3.32 6.18 15.92; Si129 4.05 5.55 17.30; Cl130 5.07 3.90 16.55; Cl131 0.68 4.70 16.02; C132 5.19 6.85 17.86; H133 4.62 7.75 18.13; H134 5.71 6.51 18.76; H135 5.95 7.12 17.12; C136 2.80 4.98 18.50; H137 2.30 4.07 18.18; H138 3.32 4.80 19.45; H139 2.04 5.75 18.67", "the deeper bound state": "Al30 0.18 8.69 14.48; Al32 2.22 5.84 14.36; F86 1.21 7.23 14.89; F87 0.74 5.16 13.60; F90 2.77 6.74 12.95; F102 3.02 4.33 13.69; F117 0.95 9.65 15.91; Si129 0.97 9.83 17.60; Cl130 2.63 8.75 18.08; Cl131 3.56 5.87 15.99; C132 1.21 11.60 17.99; H133 0.35 12.19 17.65; H134 1.28 11.70 19.08; H135 2.12 11.99 17.55; C136 -0.55 9.02 18.22; H137 -1.43 9.54 17.85; H138 -0.61 7.98 17.90; H139 -0.55 9.05 19.31"}, "run_times": ["search for a molecule's low forms with the learned potential OrbMol-v2, 2 runs (11 atoms): 19 s each on 8 vCPUs (AMD EPYC).", "search for the step's paths with the learned potential PET-MAD and D3(BJ) (139 atoms): 7,588 s on 16 vCPUs (AMD EPYC).", "r²SCAN+rVV10 relaxation, with the learned potential PET-MAD choosing the steps, 11 runs (128 to 139 atoms): 46 to 206 s each on 16 vCPUs (AMD EPYC, Intel Xeon).", "r²SCAN+rVV10 single point, with a search for lower electronic states, 14 runs (128 to 139 atoms): 60 to 202 s each on 16 vCPUs (AMD EPYC, AMD EPYC 9755, Intel Xeon, Intel Xeon Platinum 8488C).", "r²SCAN+rVV10 relaxation of a molecule in the DFT code, with the learned potential PET-MAD choosing the steps, 3 runs (11 atoms): 19 to 84 s each on 8 vCPUs (AMD EPYC, Intel Xeon).", "r²SCAN+rVV10 single point of a molecule in the DFT code, with a search for lower electronic states, 5 runs (11 atoms): 28 to 117 s each on 8 vCPUs (AMD EPYC, Intel Xeon).", "r²SCAN+rVV10 search for saddles and their ends in the DFT code, with the learned potential PET-MAD choosing the steps (139 atoms): 2,008 s on 16 vCPUs (Intel Xeon).", "rev-vdW-DF2 single point of a molecule in the DFT code, with a search for lower electronic states, 4 runs (11 atoms): 26 to 33 s each on 8 vCPUs (AMD EPYC, AMD EPYC 9755).", "RPBE single point of a molecule in the DFT code, with a search for lower electronic states, 4 runs (11 atoms): 14 to 46 s each on 8 vCPUs (AMD EPYC, Intel Xeon).", "HSE06-D3(BJ) single point of a molecule in the DFT code, with a search for lower electronic states, 4 runs (11 atoms): 33 to 111 s each on 8 vCPUs (AMD EPYC, Intel Xeon).", "ωB97M-V single point of a molecule in the DFT code, with a search for lower electronic states, 2 runs (11 atoms): 112 to 260 s each on 8 vCPUs (AMD EPYC, Intel Xeon).", "rev-vdW-DF2 single point, with a search for lower electronic states, 4 runs (128 to 139 atoms): 40 to 190 s each on 16 vCPUs (AMD EPYC, Intel Xeon).", "RPBE single point, with a search for lower electronic states, 4 runs (128 to 139 atoms): 21 to 78 s each on 16 vCPUs (AMD EPYC, Intel Xeon).", "HSE06-D3(BJ) single point, with a search for lower electronic states (128 atoms): 358 s on 16 vCPUs (AMD EPYC).", "ωB97M-V single point, with a search for lower electronic states (128 atoms): 562 s on 16 vCPUs (AMD EPYC).", "rev-vdW-DF2 single points on 4 structures in the DFT code, with a search for lower electronic states (139 atoms): 246 s on 16 vCPUs (Intel Xeon 6975P-C).", "RPBE single points on 4 structures in the DFT code, with a search for lower electronic states (139 atoms): 205 s on 16 vCPUs (AMD EPYC 9755).", "HSE06-D3(BJ) single points on 4 structures in the DFT code, with a search for lower electronic states (139 atoms): 57 s on one H100.", "ωB97M-V single points on 4 structures in the DFT code, with a search for lower electronic states (139 atoms): 108 s on one H100.", "r²SCAN+rVV10 force constants by finite differences in the DFT code, 5 runs (128 to 139 atoms): 521 to 2,043 s each on 16 vCPUs (AMD EPYC 9755, Intel Xeon, Intel Xeon 6975P-C, Intel Xeon Platinum 8488C).", "r²SCAN+rVV10 force constants by finite differences in the DFT code, 2 runs (11 atoms): 260 to 793 s each on 8 vCPUs (AMD EPYC, Intel Xeon).", "search for bound states with the learned potential PET-MAD and D3(BJ) (139 atoms): 331 s on 16 vCPUs (Intel Xeon).", "HSE06-D3(BJ) single point, with a search for lower electronic states (139 atoms): 19 s on one H100.", "ωB97M-V single point, with a search for lower electronic states (139 atoms): 33 s on one H100.", "HSE06-D3(BJ) single point, with a search for lower electronic states, 2 runs (128 atoms): 11 to 12 s each on one H200.", "ωB97M-V single point, with a search for lower electronic states, 2 runs (128 atoms): 24 to 25 s each on one H200.", "search for low forms with the learned potential PET-MAD and D3(BJ) (128 atoms): 925 s on 16 vCPUs (AMD EPYC).", "r²SCAN+rVV10 relaxation of a molecule in the DFT code, with the learned potential OrbMol-v2 choosing the steps, 2 runs (11 atoms): 19 to 20 s each on 16 vCPUs (AMD EPYC).", "a run of the DFT code that needed more memory, 2 runs (11 atoms): 52 to 53 s each on 8 vCPUs (AMD EPYC).", "ωB97M-V single point of a molecule in the DFT code, with a search for lower electronic states, 2 runs (11 atoms): 19 to 21 s each on one H200."]}